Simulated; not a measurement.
{"material": "amorphous Ta₀.₉Sc₀.₁O₂.₄ on monolayer WS₂", "family": "amorphous insulators on monolayer channels", "design": {"channel": "WS2", "host": "Ta", "guest": "Sc", "share": 0.1, "nitrogen": 0}, "what": "one periodic stack of amorphous Ta₀.₉Sc₀.₁O₂.₄ and monolayer WS₂, with two interfaces", "formula": "Sc3Ta29W12H8O81S24", "method": "A stack is periodic, with one perfect trigonal prismatic sheet of 12 formula units between the two faces of a film of the insulator. The film was melted and quenched alone by the learned potential PET-MAD, with every mass set to 25 u, and four hydrogens on each face, which extra anions balance (two H₂O in an oxide). Restraints kept it within 21 Å, the anions apart, and each hydrogen on an anion near its face. That potential, with D3's dispersion, laid the sheet on the film and set the stack's height. Then r²SCAN+rVV10 relaxed its atoms for up to about eight steps at Γ, and r²SCAN at one other k-point lined up the sheet and the film's middle by the potentials at their atoms. The insulator's edges are medians over 6 cells of the glass alone, which PET-MAD quenched and r²SCAN relaxed. They are from PBE0 with 1/ε∞ of exact exchange, in one snapshot of PET-MAD's zero-point and 300 K vibrations. The sheet is cut from the 2H crystal, as r²SCAN+rVV10 relaxes that. Its edges are the free sheet's in HSE06, each moved as spin–orbit coupling moves r²SCAN's. The code is our DFT code, but for the crystal, the spin–orbit shifts and the glass's ε∞, which are VASP's.", "check_against_measurements": {"summary": "This method failed its check, against 20 barriers for holes by photoemission on MoS₂ and WS₂ of one or more layers. A change of insulator was 1.31 eV off (root mean square), where 0.5 was allowed and predicting no change gives 1.28. The values were 1.0 eV off, and the worst, one each of TiO₂ and ZnO, 2.5 eV. Three changes of channel on silica were 0.95 eV off, against 0.57. Six conduction edges by internal photoemission were from 0.4 eV too low to 1.4 eV too high. These figures are from before hydrogen was tethered to the anions in the melt. The channel's gap, which the barrier for electrons subtracts, is unchecked, as are the density, the permittivity and the bonds.", "properties": {}}, "caveats": ["The barriers rest on the dipoles of the film's faces, which the potential and the assumed amount of hydrogen set, and the standard errors leave that out. The potential feels no long-range field, and nothing keeps a film unpolarised. So a stack's barriers are for the film's middle, between faces whose own can differ by 2 eV. An insulator that is grown on a sheet may meet it quite differently, and its screening of the sheet's gap isn't included.", "A stack has a gap if r²SCAN gives it over 0.3 eV at its one k-point. The others are averaged in, and the mean is unsound if they are the majority.", "By our own rule, a cell is partly crystallised if its cations' strongest Bragg peak is over half a perfect crystal's. Glassy ones have 0.15 to 0.4 of it, and some lie between.", "The hybrid's gaps of these glasses can miss those of real films by about 2 eV either way. Silica's is 9.9 eV against a measured 8.9 (Afanas'ev and Stesmans, 2000).", "The quick quench leaves defects in some films, such as molecules of water, or silicon with under four anions."], "this_stack": {"electron_barrier_ev": 1.216, "hole_barrier_ev": 2.271, "r2scan_gap_at_one_k_point_ev": 2.486}, "mean_of_all_stacks": {"electron_barrier_ev": 0.782, "hole_barrier_ev": 2.702, "percent_with_a_gap": 100.0}, "partly_crystallised": false, "strongest_bragg_peak_of_the_cations": 0.259, "closest_pair_across_without_hydrogen": {"atoms": "S–O", "angstrom": 3.04}, "hydrogens_on_no_anion": 0, "oxygens_with_two_or_more_hydrogens": 1, "quench_ps": 14.4, "structure_from_learned_potential": {"lattice_angstrom": [[10.97, 0.0, 0.0], [-5.485, 9.5, 0.0], [0.0, 0.0, 27.643]], "sites_fractional": [["W", 0.1703, 0.6735, 0.063], ["S", 0.8369, 0.3396, 0.0064], ["S", 0.8376, 0.3415, 0.1188], ["W", 0.3367, 0.0065, 0.063], ["S", 0.0042, 0.674, 0.0066], ["S", 0.0035, 0.6731, 0.1196], ["W", 0.1697, 0.1724, 0.0637], ["S", 0.8371, 0.8393, 0.0068], ["S", 0.8376, 0.8399, 0.1199], ["W", 0.3371, 0.5074, 0.0636], ["S", 0.0043, 0.1728, 0.0068], ["S", 0.0031, 0.1734, 0.1197], ["W", 0.5031, 0.8393, 0.063], ["S", 0.1709, 0.5068, 0.0067], ["S", 0.1699, 0.507, 0.1197], ["W", 0.504, 0.34, 0.0635], ["S", 0.1695, 0.0066, 0.0067], ["S", 0.17, 0.0061, 0.1198], ["W", 0.6705, 0.6734, 0.0634], ["S", 0.3365, 0.3399, 0.008], ["S", 0.3371, 0.3402, 0.12], ["W", 0.8374, 0.006, 0.0631], ["S", 0.5035, 0.6724, 0.0067], ["S", 0.5037, 0.6738, 0.1198], ["W", 0.6706, 0.1736, 0.0628], ["S", 0.3369, 0.8401, 0.0064], ["S", 0.3369, 0.8403, 0.1195], ["W", 0.8377, 0.5071, 0.0627], ["S", 0.5037, 0.174, 0.0066], ["S", 0.5041, 0.1734, 0.1194], ["W", 0.0036, 0.8396, 0.0632], ["S", 0.6701, 0.5066, 0.0067], ["S", 0.6713, 0.5065, 0.1196], ["W", 0.0035, 0.3398, 0.063], ["S", 0.6706, 0.0065, 0.0065], ["S", 0.6705, 0.0063, 0.1189], ["O", 0.3928, 0.2447, 0.7849], ["O", 0.7433, 0.4254, 0.6634], ["Ta", 0.8282, 0.0535, 0.6766], ["O", 0.5986, 0.2107, 0.4965], ["Sc", 0.4176, 0.0943, 0.4618], ["O", 0.5246, 0.3294, 0.5793], ["Ta", 0.2343, 0.5685, 0.6658], ["O", 0.5184, 0.8039, 0.7433], ["Ta", 0.9106, 0.8679, 0.5751], ["Ta", 0.6917, 0.7929, 0.3055], ["O", 0.9509, 0.7827, 0.9041], ["Ta", 0.6738, 0.3257, 0.5477], ["O", 0.3656, 0.2973, 0.6613], ["Ta", 0.2233, 0.7185, 0.4801], ["O", 0.2629, 0.6003, 0.444], ["O", 0.1109, 0.3444, 0.5315], ["O", 0.0114, 0.5482, 0.4958], ["O", 0.5363, 0.7246, 0.4678], ["Ta", 0.4426, 0.4333, 0.6048], ["O", 0.5364, 0.5084, 0.4358], ["O", 0.2351, 0.629, 0.7998], ["O", 0.4296, 0.1589, 0.8605], ["Ta", 0.3302, 0.538, 0.7861], ["O", 0.376, 0.3545, 0.9008], ["O", 0.6197, 0.419, 0.3468], ["Ta", 0.4331, 0.6345, 0.4102], ["O", 0.8304, 0.906, 0.2576], ["O", 0.3203, 0.2398, 0.3236], ["O", 0.6207, 0.6138, 0.2692], ["Ta", 0.9169, 0.6497, 0.4751], ["O", 0.4535, 0.0746, 0.6822], ["O", 0.875, 0.7247, 0.6272], ["O", 0.7238, 0.7701, 0.5461], ["O", 0.7879, 0.7154, 0.4508], ["Ta", 0.7761, 0.6067, 0.6766], ["O", 0.3226, 0.5064, 0.6223], ["O", 0.6068, 0.2705, 0.7381], ["O", 0.6452, 0.1503, 0.3195], ["O", 0.9568, 0.5087, 0.8031], ["O", 0.8427, 0.2403, 0.6837], ["O", 0.6958, 0.1825, 0.2089], ["O", 0.4673, 0.512, 0.5397], ["O", 0.697, 0.6716, 0.728], ["O", 0.2466, 0.2534, 0.582], ["Ta", 0.8184, 0.423, 0.8477], ["O", 0.2783, 0.1176, 0.5043], ["O", 0.1676, 0.2411, 0.4496], ["O", 0.1892, 0.0669, 0.7022], ["O", 0.4126, 0.7735, 0.3765], ["Ta", 0.6675, 0.2215, 0.6705], ["O", 0.5084, 0.0662, 0.3973], ["O", 0.0746, 0.7918, 0.8124], ["O", 0.2289, 0.6574, 0.5434], ["Ta", 0.5541, 0.203, 0.804], ["O", 0.5196, 0.6318, 0.8067], ["O", 0.0992, 0.5465, 0.7147], ["O", 0.934, 0.6626, 0.7228], ["Ta", 0.3048, 0.232, 0.8472], ["O", 0.6012, 0.6881, 0.3675], ["Ta", 0.6962, 0.5691, 0.3931], ["O", 0.8217, 0.9475, 0.6237], ["O", 0.2505, 0.8318, 0.7371], ["O", 0.3664, 0.1973, 0.4083], ["Ta", 0.9563, 0.0689, 0.2988], ["O", 0.8333, 0.9383, 0.3466], ["O", 0.8636, 0.6479, 0.2323], ["O", 0.0824, 0.5025, 0.6213], ["O", 0.6139, 0.3355, 0.2566], ["O", 0.3514, 0.7622, 0.6635], ["O", 0.5973, 0.556, 0.6425], ["O", 0.7257, 0.5121, 0.5161], ["O", 0.8727, 0.5118, 0.9079], ["Ta", 0.4375, 0.9064, 0.7137], ["O", 0.3675, 0.9868, 0.3145], ["Ta", 0.0821, 0.6669, 0.7588], ["O", 0.0905, 0.9773, 0.6091], ["O", 0.1152, 0.0822, 0.2694], ["Sc", 0.3866, 0.1951, 0.7153], ["Ta", 0.6194, 0.6315, 0.5006], ["O", 0.8227, 0.8298, 0.8187], ["Ta", 0.1679, 0.1425, 0.6445], ["Ta", 0.6739, 0.7872, 0.7711], ["O", 0.0937, 0.767, 0.4465], ["O", 0.6476, 0.9289, 0.8231], ["Ta", 0.1603, 0.1876, 0.516], ["Ta", 0.4909, 0.9519, 0.3446], ["O", 0.2502, 0.3616, 0.8186], ["Ta", 0.7408, 0.539, 0.2831], ["O", 0.8131, 0.9589, 0.7338], ["O", 0.8211, 0.5189, 0.4201], ["O", 0.0311, 0.1826, 0.6646], ["O", 0.9867, 0.0323, 0.5314], ["Sc", 0.4663, 0.2027, 0.3455], ["O", 0.0662, 0.1779, 0.3534], ["Ta", 0.062, 0.4699, 0.5535], ["O", 0.7244, 0.2242, 0.839], ["O", 0.6321, 0.0104, 0.6794], ["O", 0.3112, 0.5032, 0.72], ["Ta", 0.7659, 0.2553, 0.2712], ["O", 0.9039, 0.2018, 0.2751], ["O", 0.6626, 0.4207, 0.8253], ["O", 0.859, 0.445, 0.2883], ["O", 0.1275, 0.0716, 0.8576], ["O", 0.9642, 0.7677, 0.5323], ["O", 0.4942, 0.0221, 0.7789], ["O", 0.3671, 0.8992, 0.48], ["O", 0.8128, 0.6764, 0.3345], ["Ta", 0.2436, 0.2651, 0.3841], ["O", 0.5788, 0.8735, 0.2991], ["Ta", 0.9936, 0.8718, 0.8481], ["O", 0.3198, 0.4594, 0.3777], ["O", 0.6468, 0.1971, 0.6049], ["O", 0.864, 0.3707, 0.5576], ["H", 0.8641, 0.7303, 0.2197], ["H", 0.5506, 0.3071, 0.2295], ["H", 0.2079, 0.1439, 0.2867], ["H", 0.7073, 0.1141, 0.1903], ["H", 0.9061, 0.6137, 0.9135], ["H", 0.4375, 0.3502, 0.9247], ["H", 0.7239, 0.0124, 0.8373], ["H", 0.5818, 0.9577, 0.8102]]}, "structure_after_r2scan": {"lattice_angstrom": [[10.97, 0.0, 0.0], [-5.485, 9.5, 0.0], [0.0, 0.0, 27.643]], "sites_fractional": [["W", 0.1641, 0.6591, 0.0664], ["S", 0.8308, 0.3256, 0.0095], ["S", 0.8319, 0.3275, 0.1227], ["W", 0.3304, 0.9924, 0.0664], ["S", 0.9981, 0.6599, 0.0097], ["S", 0.9976, 0.6588, 0.123], ["W", 0.1636, 0.1585, 0.067], ["S", 0.8305, 0.8257, 0.0098], ["S", 0.8308, 0.8252, 0.1235], ["W", 0.3307, 0.4926, 0.0669], ["S", 0.9976, 0.1586, 0.0099], ["S", 0.997, 0.1593, 0.1236], ["W", 0.4968, 0.8252, 0.0665], ["S", 0.1645, 0.4924, 0.0097], ["S", 0.1635, 0.4925, 0.1234], ["W", 0.4971, 0.3256, 0.0667], ["S", 0.1637, 0.9927, 0.0097], ["S", 0.164, 0.9917, 0.1235], ["W", 0.6637, 0.6591, 0.0666], ["S", 0.3296, 0.3253, 0.0108], ["S", 0.3307, 0.3256, 0.1238], ["W", 0.8312, 0.9922, 0.0667], ["S", 0.4969, 0.6586, 0.0098], ["S", 0.4975, 0.6593, 0.1236], ["W", 0.6642, 0.1597, 0.0664], ["S", 0.3307, 0.8258, 0.0096], ["S", 0.3304, 0.8258, 0.1232], ["W", 0.831, 0.4929, 0.066], ["S", 0.4973, 0.1594, 0.0096], ["S", 0.4968, 0.1589, 0.1231], ["W", 0.9975, 0.8257, 0.0665], ["S", 0.6632, 0.4925, 0.0096], ["S", 0.6642, 0.4921, 0.1231], ["W", 0.9976, 0.3258, 0.0664], ["S", 0.6643, 0.9924, 0.0099], ["S", 0.664, 0.9921, 0.1229], ["O", 0.396, 0.2519, 0.7841], ["O", 0.744, 0.4316, 0.6613], ["Ta", 0.8324, 0.0618, 0.6745], ["O", 0.6011, 0.2186, 0.4941], ["Sc", 0.4185, 0.1021, 0.4596], ["O", 0.5275, 0.3358, 0.5778], ["Ta", 0.2359, 0.5739, 0.6653], ["O", 0.5232, 0.812, 0.7417], ["Ta", 0.9144, 0.8749, 0.5738], ["Ta", 0.6904, 0.7915, 0.302], ["O", 0.9538, 0.7841, 0.9023], ["Ta", 0.6756, 0.3319, 0.5459], ["O", 0.3696, 0.3006, 0.6598], ["Ta", 0.2279, 0.7276, 0.4795], ["O", 0.2671, 0.609, 0.4434], ["O", 0.1131, 0.3522, 0.5315], ["O", 0.0159, 0.5574, 0.4951], ["O", 0.54, 0.7316, 0.4672], ["Ta", 0.4443, 0.439, 0.6036], ["O", 0.5396, 0.5153, 0.4355], ["O", 0.2396, 0.637, 0.7988], ["O", 0.436, 0.1686, 0.8592], ["Ta", 0.335, 0.5462, 0.7855], ["O", 0.3784, 0.3567, 0.9016], ["O", 0.6186, 0.4224, 0.3492], ["Ta", 0.4377, 0.6434, 0.4093], ["O", 0.8269, 0.9063, 0.2547], ["O", 0.3171, 0.2457, 0.3218], ["O", 0.6134, 0.6074, 0.2694], ["Ta", 0.9218, 0.6577, 0.4736], ["O", 0.4557, 0.0797, 0.6799], ["O", 0.8768, 0.7325, 0.6261], ["O", 0.7264, 0.7753, 0.5454], ["O", 0.7914, 0.7235, 0.4502], ["Ta", 0.7788, 0.6131, 0.6753], ["O", 0.3222, 0.5093, 0.6218], ["O", 0.6089, 0.2769, 0.7361], ["O", 0.6741, 0.1449, 0.3244], ["O", 0.961, 0.5159, 0.8027], ["O", 0.8458, 0.2479, 0.681], ["O", 0.6789, 0.1712, 0.2138], ["O", 0.4678, 0.5169, 0.5385], ["O", 0.6987, 0.6747, 0.7271], ["O", 0.2489, 0.2584, 0.5809], ["Ta", 0.8216, 0.4289, 0.8471], ["O", 0.2803, 0.1266, 0.5023], ["O", 0.167, 0.2499, 0.4486], ["O", 0.1927, 0.0714, 0.7011], ["O", 0.4202, 0.7844, 0.3764], ["Ta", 0.669, 0.2273, 0.6685], ["O", 0.5035, 0.0737, 0.3946], ["O", 0.0795, 0.8002, 0.8104], ["O", 0.2323, 0.6669, 0.5431], ["Ta", 0.5572, 0.2099, 0.8029], ["O", 0.5249, 0.6411, 0.8056], ["O", 0.102, 0.5508, 0.7145], ["O", 0.9374, 0.6668, 0.721], ["Ta", 0.3078, 0.2398, 0.8467], ["O", 0.6059, 0.6936, 0.3669], ["Ta", 0.7006, 0.5799, 0.3926], ["O", 0.827, 0.9581, 0.6212], ["O", 0.2536, 0.8378, 0.7357], ["O", 0.3621, 0.2032, 0.4067], ["Ta", 0.9581, 0.0672, 0.2971], ["O", 0.8342, 0.9347, 0.3438], ["O", 0.841, 0.6219, 0.2286], ["O", 0.0834, 0.5124, 0.621], ["O", 0.5949, 0.3117, 0.2671], ["O", 0.3537, 0.767, 0.6622], ["O", 0.5993, 0.5626, 0.6406], ["O", 0.7277, 0.5194, 0.5145], ["O", 0.8654, 0.5099, 0.9088], ["Ta", 0.4408, 0.9123, 0.7123], ["O", 0.3871, 0.0027, 0.3084], ["Ta", 0.0855, 0.6734, 0.7581], ["O", 0.0944, 0.9821, 0.6076], ["O", 0.1138, 0.0674, 0.2707], ["Sc", 0.3895, 0.1997, 0.7147], ["Ta", 0.6219, 0.6366, 0.5], ["O", 0.8274, 0.8368, 0.8169], ["Ta", 0.1714, 0.147, 0.6434], ["Ta", 0.6796, 0.7944, 0.7699], ["O", 0.0989, 0.7775, 0.4456], ["O", 0.6554, 0.9399, 0.8206], ["Ta", 0.1619, 0.1956, 0.5146], ["Ta", 0.5005, 0.9619, 0.3426], ["O", 0.2553, 0.3707, 0.8184], ["Ta", 0.7302, 0.5278, 0.2838], ["O", 0.8153, 0.9635, 0.731], ["O", 0.8299, 0.5314, 0.4183], ["O", 0.0377, 0.1903, 0.6645], ["O", 0.989, 0.0381, 0.5292], ["Sc", 0.4631, 0.2078, 0.3428], ["O", 0.0635, 0.1799, 0.3518], ["Ta", 0.066, 0.4792, 0.5533], ["O", 0.7273, 0.231, 0.8367], ["O", 0.6357, 0.0179, 0.6782], ["O", 0.3152, 0.51, 0.7196], ["Ta", 0.7731, 0.2518, 0.2726], ["O", 0.9156, 0.2049, 0.2702], ["O", 0.6684, 0.4283, 0.8226], ["O", 0.8546, 0.4416, 0.288], ["O", 0.1321, 0.0773, 0.8564], ["O", 0.968, 0.7738, 0.5317], ["O", 0.496, 0.0296, 0.7767], ["O", 0.3722, 0.9079, 0.4792], ["O", 0.8123, 0.674, 0.3317], ["Ta", 0.2418, 0.2721, 0.3826], ["O", 0.575, 0.8683, 0.2968], ["Ta", 0.9975, 0.8774, 0.8474], ["O", 0.3225, 0.4674, 0.3769], ["O", 0.6497, 0.2031, 0.6027], ["O", 0.867, 0.3819, 0.5566], ["H", 0.8416, 0.703, 0.2146], ["H", 0.543, 0.2771, 0.2372], ["H", 0.2063, 0.1363, 0.2863], ["H", 0.6847, 0.0972, 0.1965], ["H", 0.9018, 0.6124, 0.9139], ["H", 0.4569, 0.3689, 0.9208], ["H", 0.7319, 0.0248, 0.8341], ["H", 0.5867, 0.9655, 0.8083]]}, "definitions": "The barrier for holes is the channel's valence edge less the insulator's, and that for electrons is the insulator's conduction edge less the channel's. By our own rule, the glass's valence edge passes over one filled level for every 20 anions, which in oxides usually puts it 0.2 to 0.7 eV under the highest, and with nitrogen can put it further. Its conduction edge passes over up to as many empty levels that are spread over fewer than ten atoms.", "run_times": ["r²SCAN and HSE06 on the channel in our DFT code, 2 runs (3 to 12 atoms): 22 to 28 s each on 16 vCPUs (AMD EPYC, Intel Xeon).", "melt, quench and vibrations of the glass with PET-MAD, 6 runs (102 atoms): 1,667 to 2,326 s each on 4 vCPUs (AMD EPYC).", "r²SCAN relaxation of the glass in our DFT code, 6 runs (102 atoms): 134 to 610 s each on 16 vCPUs (AMD EPYC, Intel Xeon).", "levels of the glass in our DFT code, once with HSE06 and twice with dielectric-dependent PBE0, 6 runs (102 atoms): 219 to 523 s each on 16 vCPUs (AMD EPYC, Intel Xeon).", "melt and quench of the film with PET-MAD, 16 runs (121 atoms): 1,872 to 2,459 s each on 4 vCPUs (AMD EPYC).", "relaxation of the sheet on the film with PET-MAD and D3, 16 runs (157 atoms): 323 to 616 s each on 4 vCPUs (AMD EPYC).", "r²SCAN+rVV10 relaxation of the stack in our DFT code, 16 runs (157 atoms): 62 to 310 s each on 16 vCPUs (AMD EPYC, Intel Xeon)."]}